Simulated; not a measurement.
{"formula": "BaInF5", "space_group": "Pmc2_1", "property": "relaxed structure and formation energy", "method": {"name": "r²SCAN", "program": "dft", "known_error": "On oxides and halides in our tests, it missed measured formation enthalpies by 0.07 eV per atom and volumes by 1% on average. Its competing phases and elements may have used any of our builds. Put on one zero, their energies agreed within 0.13 meV per atom in nine of ten, but about one magnetic run in fifty ended in another state."}, "notes": ["The hull is built from a list of measured and predicted phases of these elements, in the same method. Most of those were relaxed by a learned potential and then loosely by DFT, which in a few left the potential's cell as it was.", "A label such as Ba1 counts that element's sites, in the structure's order.", "The formation energy is relative to bcc Ba, tetragonal In and F₂ molecules.", "The gap of a halide in r²SCAN is typically 25 to 35% too narrow, by our tests."], "structure": {"cell": {"a": 5.546, "b": 7.741, "c": 9.433}, "sites": [["Ba", "2a", 0, 0.1232, 0], ["Ba", "2b", 0.5, 0.3676, 0.3353], ["In", "2a", 0, 0.4021, 0.6428], ["In", "2b", 0.5, 0.1158, 0.7191], ["F", "2a", 0, 0.4095, 0.3133], ["F", "2b", 0.5, 0.0752, 0.9471], ["F", "4c", 0.2454, 0.2051, 0.5516], ["F", "4c", 0.2477, 0.0778, 0.2345], ["F", "4c", 0.2526, 0.3055, 0.7977], ["F", "4c", 0.261, 0.4353, 0.0682]], "relaxed_in": "r²SCAN", "before_relaxation": {"source": "a guess, made by putting other elements into another crystal's structure, and relaxing or resizing it with learned potentials", "space_group": "P2_1", "cell": {"a": 5.517, "b": 10.185, "c": 7.728, "beta": 91.02}, "sites": [["Ba", "2a", 0.0019, 0, 0.353], ["Ba", "2a", 0.4951, 0.3304, 0.1513], ["In", "2a", 0.0209, 0.1029, 0.8913], ["In", "2a", 0.4716, 0.7112, 0.3797], ["F", "2a", 0.0119, 0.2316, 0.1027], ["F", "2a", 0.1381, 0.7631, 0.2419], ["F", "2a", 0.2049, 0.015, 0.6863], ["F", "2a", 0.2368, 0.5068, 0.9646], ["F", "2a", 0.2429, 0.2183, 0.4472], ["F", "2a", 0.2522, 0.9924, 0.048], ["F", "2a", 0.271, 0.7058, 0.6006], ["F", "2a", 0.2811, 0.537, 0.3063], ["F", "2a", 0.3494, 0.2251, 0.8523], ["F", "2a", 0.494, 0.9157, 0.3916]]}}, "values": {"formation_energy_eV_per_atom": -3.421, "energy_above_hull_meV_per_atom": 32, "cohesive_energy_eV_per_atom": 4.68, "band_gap_eV": 5.11, "gap_is_direct": false, "least_direct_gap_eV": 5.15, "density_g_per_cm3": 5.69, "volume_Å3_per_atom": 14.46, "magnetic_order": "none", "dimensions_of_bonding": 3, "is_polar": true, "nearest_neighbours_Å": {"In–F": 2.04, "Ba–F": 2.63}, "neighbours": {"Ba1 and Ba2": "12 F at 2.63 to 3.25 Å [1 more F at 3.59 to 3.69 Å]", "In1 and In2": "7 F at 2.04 to 2.23 Å", "F1 and F2": "1 In at 2.17 Å and 2 Ba at 2.80 to 2.84 Å", "F3 and F5": "2 In at 2.14 to 2.23 Å (109 to 115° apart) and 2 Ba at 2.76 to 2.92 Å", "F4": "1 In at 2.06 Å and 3 Ba (1 at 2.63, 1 at 2.81 and 1 at 3.25 Å)", "F6": "1 In at 2.04 Å and 3 Ba (2 at 2.89 and 1 at 2.99 Å)"}, "shortest_distances_of_other_pairs_Å": {"In–In": 3.62, "Ba–In": 3.76}, "lowest_mixture_of_other_formulas": [{"formula": "Ba3In2F12", "space_group": "P4/mbm", "share_of_atoms": 0.607, "formation_energy_eV_per_atom": -3.603, "structure_is_from": "the Materials Project"}, {"formula": "BaIn2F8", "space_group": "C2/m", "share_of_atoms": 0.393, "formation_energy_eV_per_atom": -3.22, "structure_is_from": "Alexandria"}], "energy_above_that_mixture_meV_per_atom": 32}, "notes_on_the_results": {"notes": ["DFT reaches this structure both by itself and after a learned potential has taken the relaxation's first steps. No distortion of lower symmetry was looked for, except any that an order of spins or orbitals brings, so the crystal may be unstable against one.", "The crystal's relaxation began in space group P2_1 with 28 atoms in the primitive cell, and ended within 0.03 Å of the higher symmetry of space group Pmc2_1.", "Through its 12 F, each Ba shares faces with 2 In, edges with 8 Ba and 5 In, and corners with 2 Ba. Through its 7 F, each In shares faces with 2 Ba, and edges with 5 Ba and 2 In.", "Another structure of this formula, one from the Materials Project in space group P2_1/c, lies 11 meV per atom below the crystal. That structure has a formation energy of −3.432 eV per atom and 16.2 Å³ per atom, and is listed with 56 atoms in its primitive cell. On its own mesh of k-points, that structure's gap is 5.8 eV in r²SCAN.", "No moments survive from a start with parallel spins.", "The band gap is indirect, from the zone-boundary point k = (0.5, 0, 0) to Γ. The least direct gap lies at Γ. Here k is in the reciprocal axes of the conventional cell."]}, "run_times": {"relaxation_and_ground_state": ["The learned potential PET-MAD, first guess at the structure, which DFT may not use (28 atoms): 12 s on 4 vCPUs (AMD EPYC).", "r²SCAN single point, 2 runs (28 atoms, 24 k-points, spin-polarised): 17 to 24 s each on 16 vCPUs (Intel Xeon).", "r²SCAN relaxation, 4 runs (28 atoms): from 7 s (16 k-points, 2 steps) to 46 s (90 k-points, 2 steps) on 16 vCPUs, summing to 1.7 min.", "r²SCAN single point with band energies (28 atoms, 24 k-points, bands at 69 k-points): 22 s on 16 vCPUs (AMD EPYC).", "r²SCAN single point with band energies (28 atoms, 24 k-points, bands at 10 k-points): 63 s on 4 vCPUs (Intel Xeon).", "Together these used 49 vCPU-minutes."]}}